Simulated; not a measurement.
{"formula": "Y7ScO12", "space_group": "C2/c", "property": "barrier to an ion's migration", "of": {"ion": "O", "charge": -2, "mechanism": "vacancy", "path": "the easiest"}, "method": {"name": "HSE06 in a supercell, on paths from nudged elastic bands in the learned potential PET-MAD", "program": "The DFT code, with UPET 0.3.1 and ASE 3.30 for the paths", "known_error": "In our tests on 21 barriers of charged defects in insulators, nearly all of them vacancies, HSE06 missed the measured one by 0.16 eV on average and was too low in 17, where r²SCAN missed by 0.13 eV."}, "notes": ["The barrier is the least energy, above the lowest form of one isolated vacancy, at which the hops that were found join into an endless path. The energy to make the vacancy, its binding to other defects, and zero-point motion are left out.", "The supercell has 80 atoms and repeats every 10.5 Å, with the crystal's lattice held. The vacancy is made by removing O²⁻, against a uniform background charge, so no polaron goes with it. The lattice is r²SCAN's, and HSE06's own could give another barrier. The potential has no notion of charge, so its own energies may be those of another charge.", "The potential's own figures come from structures that the learned potential PET-MAD relaxed and DFT didn't. The potential was trained on r²SCAN, and has no notion of charge.", "HSE06 samples the supercell's whole zone with one special k-point.", "The limiting hop is that of DFT's path, and needn't be the one that sets the potential's own barrier.", "An element's sites are numbered in the order in which the structure lists them.", "The search follows a limited number of forms and hops, and can miss a lower path.", "Fixed settings of the search for hops, unless a run says otherwise: BFGS relaxes the defect's forms to 0.015 eV/Å or for 150 steps, whichever comes first. Each hop is first relaxed halfway along, in up to 5 of the roomiest ways past the atoms in between. Only hops that may bear on a barrier, and a few more, get a band, by one of those ways. Another way gets one only if its middle lies below that band's top, so a lower way can be missed. A band starts with 5 to 9 images between its ends, and has springs of 1 eV/Å² and the improved tangent. FIRE moves it to 0.3 eV/Å or for 25 steps, and then, with its top image climbing and looser limits for the others, to 0.04 eV/Å or for 80 steps. A band that passes a resting place is split there. A top image that hasn't settled is then moved on its own, by BFGS. A hop is given up if its ends relax to other places, if over 0.12 eV/Å is left on its top image, or if an atom jumps over 2.2 Å between images. In a larger cell BFGS relaxes each form and saddle to 0.01 eV/Å or for 110 steps, with a saddle kept from moving along its band. Any band still running 120 minutes into the search is stopped, and so is any relaxation at 180 minutes.", "Fixed settings of DFT's correction of a hop: it takes up to 10 quasi-Newton steps, which start from the potential's force constants and move no atom over 0.2 Å. They end once the next is predicted to change the energy by under 0.02 eV, or 0.06 after the last that is allowed, and that change is added. A saddle whose first forces reach 0.15 eV/Å (rms) is also tested by a step off it, if any step is left. HSE06 takes its own such steps after the semilocal functional's, from that one's geometry and force constants wherever it has settled the cell.", "The remaining notes are on the crystal's structure and ground state.", "The gap in r²SCAN is typically 20 to 30% too narrow, by our tests."], "caution": "Some of these results are doubtful; see the notes after them.", "structure": {"cell": {"a": 14.833, "b": 10.518, "c": 10.51, "beta": 134.84}, "sites": [["Y", "4a", 0, 0, 0], ["Y", "4e", 0, 0.2203, 0.25], ["Y", "4e", 0, 0.7117, 0.25], ["Y", "8f", 0.216, 0.2514, 0.7176], ["Y", "8f", 0.2461, 0.4981, 0.5302], ["Sc", "4b", 0, 0.5, 0], ["O", "8f", 0.0903, 0.3738, 0.4571], ["O", "8f", 0.1003, 0.1314, 0.7436], ["O", "8f", 0.1262, 0.364, 0.0338], ["O", "8f", 0.1314, 0.1403, 0.2296], ["O", "8f", 0.1356, 0.41, 0.7628], ["O", "8f", 0.1408, 0.1008, 0.5104]], "relaxed_in": "r²SCAN", "starting_structure": "an ordered model of a disordered alloy, made by putting other elements into a structure from the Materials Project or the Crystallography Open Database and relaxing it with the learned potential PET-OMat"}, "values": {"barrier_eV": 1.02, "path_crosses_the_crystal": "along [101]", "hops_calculated_in_DFT": [{"between": "O3 and O5", "length_Å": 2.99, "saddle_above_the_lowest_form_eV": 0.78}, {"between": "O3 and O2", "length_Å": 2.92, "saddle_above_the_lowest_form_eV": 0.79}, {"between": "O3 and O1", "length_Å": 2.82, "saddle_above_the_lowest_form_eV": 0.96}, {"between": "O5 and O2", "length_Å": 2.96, "saddle_above_the_lowest_form_eV": 0.99}, {"between": "O3 and O5", "length_Å": 2.82, "saddle_above_the_lowest_form_eV": 1.02}, {"between": "O5 and O6", "length_Å": 3.09, "saddle_above_the_lowest_form_eV": 1.03}, {"between": "O1 and O6", "length_Å": 2.92, "saddle_above_the_lowest_form_eV": 1.04}, {"between": "O1 and O1", "length_Å": 3.11, "direction": "in the ac plane", "saddle_above_the_lowest_form_eV": 1.06}, {"between": "O1 and O5", "length_Å": 2.81, "saddle_above_the_lowest_form_eV": 1.07}], "energy_above_the_lowest_form_eV": {"O3": 0.0, "O1": 0.12, "O5": 0.15, "O6": 0.38, "O2": 0.42, "O4": 0.52}, "neighbours_of_the_moving_ion": {"at_the_limiting_saddle": "1 Sc at 1.98 Å and 1 Y at 2.10 Å", "nearest_other_atom_there": "O at 2.76 Å", "nearest_Sc_there_had_they_not_moved": "1.69 Å", "nearest_Sc_when_it_is_on_its_lattice_site": "1 at 2.18 Å"}, "by_the_learned_potential_alone": {"barrier_without_size_correction_eV": 1.13, "energies_along_the_limiting_hop_without_size_correction_eV": [0.0, 0.29, 0.83, 1.15, 0.97, 0.45, 0.13], "limiting_hop_bows_by_Å": 0.1}}, "ground_state": {"method": "r²SCAN", "program": "dft", "energy_above_hull_meV_per_atom": 14, "magnetic_order": "none"}, "notes_on_the_results": {"notes": ["As the potential relaxes it in this supercell, without DFT, the vacancy is lowest at O3. It is 0.12 eV higher at O1, 0.13 eV higher at O5, 0.33 eV higher at O6 and 0.34 eV higher at O2.", "The barrier isn't corrected for the strain between the defect and its periodic copies, which is often worth 0.1 eV. The potential's correction, from a cell of 320 atoms (18.2 Å), wasn't applied, since its energies shift there against each other by up to 0.26 eV, which for an anion's vacancy may come from a change of its charge in the potential, and not from strain. By a sum over point charges, the charge's interaction with its copies makes the barrier too high by about 0.5 eV divided by the static permittivity, which wasn't calculated.", "For comparison, r²SCAN by the DFT code puts the limiting saddle 1.06 eV above the same form of the vacancy, in the same supercell, where HSE06 has 1.02.", "On the vacancy and the saddle as r²SCAN had relaxed them, HSE06 found forces of 0.05 and 0.06 eV/Å (rms), for which the change from relaxing, under 0.02 eV, was only estimated.", "Of 41 candidate hops, the potential has a finished band for 22. With no correction for the cell's size, it has the limiting hop's top at 1.15 eV. The lowest hops that this calculation left to the potential are one from O3 to O4, of 3.09 Å, with its top at 1.10 eV; one from O2 to O2, of 3.07 Å along a, at 1.24 eV; one from O1 to O5, of 3.29 Å along ⟨111⟩, at 1.36 eV. Those with no finished band include one from O6 to O4, of 2.91 Å, whose roughly relaxed middle lies at 1.76 eV.", "HSE06's barrier was sought only for the easiest path. In the semilocal functional, the easiest path takes 1.01 eV, and joining hops into one network in all three directions takes 1.10 eV, by a calculation that rests partly on structures which only the potential relaxed.", "In the supercell the potential has 1.13 eV for the saddle that limits its own easiest path, and on the same structures, with no atom moved, a second potential, PET-OMat, has 1.11 eV."]}, "run_times": {"this_property": ["HSE06 single point, 17 runs: from 20 s (40 atoms, 4 k-points) to 1.7 min (79 atoms, 1 k-point, charged cell) on 16 vCPUs (AMD EPYC), summing to 17 min.", "r²SCAN single point, 34 runs: from 12 s (40 atoms, 4 k-points) to 34 s (79 atoms, 1 k-point, charged cell) on 4 vCPUs (AMD EPYC), summing to 14 min.", "The learned potential PET-MAD, relaxations and nudged elastic bands for a vacancy's hops, then single points of the smaller cell in PET-OMat (79 atoms, at least 22 paths, minima and saddles relaxed again with 319 atoms): 16 min on 16 vCPUs (AMD EPYC).", "The learned potential PET-MAD, finite-difference Hessian to precondition DFT's steps, 15 runs (79 atoms): 75 to 96 s each on 4 vCPUs (AMD EPYC), summing to 21 min.", "Together these used 11 vCPU-hours."]}}